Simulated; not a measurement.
{"formula": "ZnO", "space_group": "P6_3mc", "property": "relaxed structure and formation energy", "method": {"name": "r²SCAN", "program": "dft", "known_error": "On oxides and halides in our tests, it missed measured formation enthalpies by 0.07 eV per atom and volumes by 1% on average. Its competing phases and elements may have used any of our builds. Put on one zero, their energies agreed within 0.13 meV per atom in nine of ten, but about one magnetic run in fifty ended in another state."}, "notes": ["A learned potential took the relaxation's first steps, and DFT finished it. No distortion of lower symmetry was looked for, except any that an order of spins or orbitals brings, so the crystal may be unstable against one.", "The hull is built from a list of measured and predicted phases of these elements, in the same method. Most of those were relaxed by a learned potential and then loosely by DFT, which in a few left the potential's cell as it was.", "A label such as Zn1 counts that element's sites, in the structure's order.", "A crystal with this formula and space group has been made, but this one began from another, predicted structure, and needn't have the same arrangement of atoms.", "The formation energy is relative to hcp Zn and O₂ molecules.", "The gap of an oxide of Zn, Cd, In or tetravalent Sn in r²SCAN is often half the real one."], "values": {"formation_energy_eV_per_atom": -1.63, "energy_above_hull_meV_per_atom": 7, "cohesive_energy_eV_per_atom": 3.79, "band_gap_eV": 1.15, "gap_is_direct": true, "least_direct_gap_eV": 1.15, "density_g_per_cm3": 5.73, "volume_Å3_per_atom": 11.8, "magnetic_order": "none", "dimensions_of_bonding": 3, "is_polar": true, "nearest_neighbours_Å": {"Zn–O": 1.97}, "neighbours": {"Zn1, Zn2, Zn3 and Zn4": "4 O at 1.97 Å [ZnO₄ tetrahedron]", "O1, O2, O3 and O4": "4 Zn at 1.97 Å"}, "shortest_distances_of_other_pairs_Å": {"Zn–Zn": 3.21}, "lowest_mixture_of_other_formulas": [{"formula": "ZnO2", "space_group": "Pa-3", "share_of_atoms": 0.75, "formation_energy_eV_per_atom": -0.887, "structure_is_from": "the Materials Project"}, {"formula": "Zn", "share_of_atoms": 0.25}], "energy_above_that_mixture_meV_per_atom": -964}, "measured": ["Measured on ZnO (wurtzite, P63mc): band gap 3.2 eV.", "Measured on ZnO (wurtzite, P63mc): band gap 3.37 eV (bulk).", "Measured on ZnO (phase not stated): band gap 3.35 eV (bulk, listed as optical band gap).", "Measured on ZnO (wurtzite, P63mc): cohesive energy 3.76 eV per atom.", "Measured on ZnO (zincite, P63mc): density 5.6 g/cm³ (synthetic).", "Measured on ZnO (zincite, P63mc): density 5.6 g/cm³.", "Measured on ZnO (wurtzite, P63mc): formation enthalpy -350.5 kJ/mol (298.15 K).", "Measured on ZnO (zincite, P63mc): formation enthalpy -348.28 kJ/mol (298 K)."], "structure": {"cell": {"a": 3.223, "c": 20.989}, "sites": [["Zn", "2a", 0, 0, 0], ["Zn", "2b", "1/3", "2/3", 0.1251], ["Zn", "2b", "1/3", "2/3", 0.3749], ["Zn", "2b", "1/3", "2/3", 0.7501], ["O", "2a", 0, 0, 0.094], ["O", "2b", "1/3", "2/3", 0.2191], ["O", "2b", "1/3", "2/3", 0.469], ["O", "2b", "1/3", "2/3", 0.8439]], "relaxed_in": "r²SCAN", "before_relaxation": {"source": "a calculated one from the Open Quantum Materials Database", "space_group": "P6_3mc", "cell": {"a": 3.244, "c": 21.144}, "sites": [["Zn", "2a", 0, 0, 0], ["Zn", "2b", "1/3", "2/3", 0.1252], ["Zn", "2b", "1/3", "2/3", 0.3751], ["Zn", "2b", "1/3", "2/3", 0.7502], ["O", "2a", 0, 0, 0.0939], ["O", "2b", "1/3", "2/3", 0.2191], ["O", "2b", "1/3", "2/3", 0.4689], ["O", "2b", "1/3", "2/3", 0.8439]]}}, "notes_on_the_results": {"notes": ["Through its 4 O, each Zn shares corners with 12 Zn (Zn–O–Zn 109 to 110°).", "The crystal lies 7 meV per atom above another structure of this formula, a measured one (COD 2300450) in space group P6_3mc too but with its atoms arranged differently. That structure has a formation energy of −1.636 eV per atom and 11.8 Å³ per atom, and is listed with 4 atoms in its primitive cell. On its own mesh of k-points, that structure's gap is 1.2 eV in r²SCAN.", "No moments survive from a start with parallel spins.", "The band gap is direct, at Γ."]}, "run_times": {"relaxation_and_ground_state": ["The learned potential PET-MAD, first guess at the structure, which DFT may not use (16 atoms): 11 s on 4 vCPUs (AMD EPYC).", "r²SCAN single point, 2 runs (16 atoms): 15 s (288 k-points) and 18 s (98 k-points, spin-polarised) on 4 vCPUs (AMD EPYC).", "r²SCAN relaxation (16 atoms, 98 k-points, 4 steps): 13 s on 4 vCPUs (AMD EPYC).", "r²SCAN single point with band energies, 2 runs (16 atoms, 98 k-points): 10 s (bands at 3 k-points) and 14 s (bands at 52 k-points) on 4 vCPUs (AMD EPYC).", "Together these used 5.4 vCPU-minutes."]}}